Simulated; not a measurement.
{"formula": "Zr3Cu4Ge2", "space_group": "P-62m", "property": "vacancy", "of": {"defect": "Ge vacancy", "charge": 0}, "method": {"name": "r²SCAN supercell, relaxed in a fixed cell", "program": "dft", "known_error": "In 25 pure metals the vacancy's energy was 0.3 eV from the measured one on average and up to 1.1 eV off; no alloy or metallic compound was checked, and of magnetic compounds only two oxides, whose O vacancies were 0.3 and 0.9 eV too high."}, "notes": ["It is in a supercell of 54 atoms that repeats every 10.3 Å.", "In the compound the chemical potential of Ge is at most its element's, and wherever it is lower, the vacancy costs less by as much."], "values": {"formation_energy_with_its_atom_put_in_its_element_eV": 3.47, "the_same_with_no_atom_moved_eV": 3.53, "element_as": "Ge (space group Fd-3m)", "change_of_net_moment_muB": 0.0}, "structure": {"cell": {"a": 6.404, "c": 4.007}, "sites": [["Zr", "3f", 0.4081, 0, 0], ["Cu", "1a", 0, 0, 0], ["Cu", "3g", 0.7615, 0, 0.5], ["Ge", "2d", "1/3", "2/3", 0.5]], "relaxed_in": "r²SCAN", "starting_structure": "a calculated one from the Materials Project"}, "ground_state": {"method": "r²SCAN", "program": "dft", "energy_above_hull_meV_per_atom": 0, "magnetic_order": "none"}, "notes_on_the_results": {"notes": ["Relaxing moves the nearest atoms: 3 Cu by 0.02 Å outwards; 6 Zr by 0.03 Å inwards.", "A learned potential (PET-OMat) gave DFT its first guess, and found no other low minimum by pushing the atoms around this vacancy."]}, "run_times": {"this_property": ["The learned potential PET-OMat, relaxations of a supercell with a vacancy (53 atoms, 1 defect position): 22 s on 16 vCPUs (AMD EPYC).", "r²SCAN relaxation in a fixed cell, 2 runs (3×3×3 k-mesh, 4 steps): 40 s (53 atoms) and 77 s (54 atoms) on 16 vCPUs (AMD EPYC).", "r²SCAN single point, 4 runs (53 atoms): from 27 s (3×3×3 k-mesh) to 2.6 min (243 k-points) on 16 vCPUs (AMD EPYC), summing to 5.6 min.", "r²SCAN single point, 2 runs (9 atoms): 12 s (162 k-points) and 29 s (1,458 k-points) on 4 vCPUs (AMD EPYC).", "Together these used 2.1 vCPU-hours.", "Its runs, timed or not, include those on the perfect crystal, but not any shared ones behind its element's energy."]}}